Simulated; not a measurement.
{"formula": "AlCl3", "space_group": "C2/m", "property": "Seebeck coefficient against doping and temperature", "of": {"carriers": "electrons"}, "method": {"name": "Boltzmann equation at a constant relaxation time, on r²SCAN's bands with spin–orbit coupling and without rVV10", "program": "The DFT code and BoltzTraP2 26.3.1", "known_error": "In our only tests with gaps over 1 eV in r²SCAN, on three oxides and TiCoSb, whose gaps reach 2.2 eV, it fell short of all 14 measured coefficients, typically by a third."}, "notes": ["BoltzTraP2 interpolated the bands from 246 k-points that symmetry leaves distinct, and misses further points near the edges by about 1 meV.", "Each mass is that of one parabolic band with as many electrons and the same conductivity or Seebeck coefficient.", "The values without an axis are for grains of all orientations side by side. In so low a symmetry the axes are the conductivity's principal ones, which are found anew at each doping and temperature.", "While one sign of carrier conducts, the coefficient depends on how the relaxation time changes with energy, and not on its length. The second set of values has scattering in proportion to the density of states, which in doped crystals missed measurements by more, nearly always falling short, and sometimes had the wrong sign.", "The highest power factor is sought among the dopings of 10¹⁷ to 10²¹ per cm³ that give the coefficient the carriers' own sign, and leave the Fermi level within 0.5 eV of the gap.", "Doping only moves the Fermi level in the static crystal's bands, which is crude at 10²¹ per cm³. Phonon drag and polarons are left out, and whether the crystal can be so doped or so heated isn't calculated.", "The remaining notes are on the crystal's structure and ground state.", "The gap of a halide in r²SCAN+rVV10 is typically 25 to 35% too narrow, by our tests."], "structure": {"cell": {"a": 5.924, "b": 10.254, "c": 6.12, "beta": 108.36}, "sites": [["Al", "4g", 0, 0.1665, 0], ["Cl", "4i", 0.2165, 0, 0.2294], ["Cl", "8j", 0.2478, 0.1783, 0.7727]], "relaxed_in": "r²SCAN+rVV10", "starting_structure": "a measured one from the Crystallography Open Database"}, "values": {"net_doping_per_cm3": [1e+18, 1e+19, 1e+20, 1e+21], "seebeck_coefficient_microvolt_per_K": {"300 K": [-564, -368, -185, -65], "600 K": [-670, -472, -279, -114], "900 K": [-726, -528, -332, -148]}, "seebeck_coefficient_with_scattering_by_density_of_states_microvolt_per_K": {"300 K": [-498, -302, -122, -19], "600 K": [-593, -396, -203, -51], "900 K": [-653, -455, -260, -87]}, "seebeck_coefficient_by_axis_microvolt_per_K": {"best conducting": {"300 K": [-568, -372, -190, -77], "600 K": [-684, -487, -294, -131], "900 K": [-742, -544, -347, -162]}, "second": {"300 K": [-564, -367, -183, -61], "600 K": [-663, -465, -271, -99], "900 K": [-713, -515, -318, -132]}, "third": {"300 K": [-560, -363, -179, -49], "600 K": [-656, -458, -264, -96], "900 K": [-712, -514, -318, -138]}}, "conductivity_over_relaxation_time_1e18_per_ohm_m_s": {"300 K": [0.026, 0.26, 2.5, 19], "600 K": [0.021, 0.21, 2.1, 17], "900 K": [0.017, 0.17, 1.7, 14]}, "conductivity_over_relaxation_time_by_axis_1e18_per_ohm_m_s": {"best conducting": {"300 K": [0.031, 0.31, 3.0, 26], "600 K": [0.028, 0.27, 2.7, 24], "900 K": [0.024, 0.24, 2.4, 21]}, "second": {"300 K": [0.026, 0.26, 2.5, 18], "600 K": [0.021, 0.21, 2.0, 15], "900 K": [0.016, 0.16, 1.5, 12]}, "third": {"300 K": [0.021, 0.21, 2.0, 13], "600 K": [0.016, 0.16, 1.5, 11], "900 K": [0.012, 0.12, 1.2, 9.0]}}, "fermi_level_above_the_conduction_band_bottom_eV": {"300 K": [-0.1, -0.04, 0.03, 0.16], "600 K": [-0.27, -0.15, -0.03, 0.14], "900 K": [-0.47, -0.29, -0.11, 0.1]}, "conductivity_mass_in_electron_masses": {"300 K": [1.1, 1.1, 1.1, 1.5], "600 K": [1.3, 1.3, 1.4, 1.7], "900 K": [1.6, 1.6, 1.7, 2.0]}, "seebeck_mass_in_electron_masses": {"300 K": [1.7, 1.7, 1.8, 2.2], "600 K": [2.0, 2.0, 2.0, 2.1], "900 K": [2.0, 2.0, 2.0, 2.0]}, "highest_power_factor_over_relaxation_time_1e10_W_per_m_K2_s": {"300 K": 9.7, "600 K": 24, "900 K": 32}, "doping_at_that_power_factor_per_cm3": {"300 K": 4e+20, "600 K": 5e+20, "900 K": 7e+20}, "seebeck_coefficient_at_that_power_factor_microvolt_per_K": {"300 K": -108, "600 K": -153, "900 K": -174}, "gap_of_these_bands_eV": 5.8}, "ground_state": {"method": "r²SCAN+rVV10", "program": "dft", "energy_above_hull_meV_per_atom": 0, "magnetic_order": "none"}, "notes_on_the_results": {"notes": ["The bands have a gap of 5.80 eV, against a gap of 5.81 eV without spin–orbit coupling.", "Within 0.3 eV of their bottom, the conduction bands have minima at the zone-boundary point k = (0.5, 0.5, −0.5) (2 valleys) and at the zone-boundary point k = (0, 1, 0) (one valley, 0.09 eV higher). Here k is in the reciprocal axes of the conventional cell. Valleys with a barrier of under 15 meV between them count as one."]}, "run_times": {"this_property": ["r²SCAN single point, 2 runs (8 atoms): 4 s (60 k-points) and 7 s (240 k-points) on 4 vCPUs (Intel Xeon 6975P-C).", "r²SCAN single point with band energies, 2 runs (8 atoms, 60 k-points): 5 s (bands at 12 k-points) and 6 s (bands at 95 k-points) on 4 vCPUs.", "r²SCAN+SOC single point with band energies, 2 runs (8 atoms, 60 k-points): 14 s (bands at 205 k-points) and 18 s (bands at 77 k-points) on 16 vCPUs.", "BoltzTraP2, band interpolation and Boltzmann transport (8 atoms, 10 bands, 246 irreducible k-points): 6 s on 4 vCPUs (AMD EPYC).", "BoltzTraP2, band interpolation and search for valleys (8 atoms, 10 bands, 246 irreducible k-points): 2 s on 4 vCPUs (AMD EPYC).", "Together these used 11 vCPU-minutes."]}}